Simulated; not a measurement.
{"formula": "BaNiSn2", "space_group": "R-3m", "property": "Bader charges", "method": {"name": "r²SCAN, with Bader's analysis of the density", "program": "our DFT code", "known_error": "In our tests on over 100 crystals, our DFT code's and VASP's mean charges of an element differed by 0.01 e in the median, and by about 0.3 e at most, in perchlorates, where our DFT code's match a calculation with all the electrons."}, "notes": ["A Bader charge is not an oxidation state: in a salt it's usually smaller, and in an alloy it also counts how the atoms share the space.", "Our own script averages the atoms' charges, and gives any maximum of the density on a bond between two like atoms of a non-metal or metalloid to those atoms.", "Electrons between the atoms, as in an electride, count as an atom's unless the density has a maximum there.", "The values leave out spin–orbit coupling."], "caution": "The crystal's structure or ground state is in some doubt; see the notes after the results.", "values": {"mean_charges_e": {"Ba": 1.19, "Ni": -0.51, "Sn": -0.34}, "mean_basin_volumes_Å3": {"Ba": 29.9, "Ni": 18.8, "Sn": 29.9}}, "structure": {"cell": {"a": 4.386, "c": 19.547}, "sites": [["Ba", "3a", 0, 0, 0], ["Ni", "3b", 0, 0, 0.5], ["Sn", "6c", 0, 0, 0.2098]], "relaxed_in": "r²SCAN", "starting_structure": "a calculated one from the Alexandria database"}, "ground_state": {"method": "r²SCAN", "program": "our DFT code", "energy_above_hull_meV_per_atom": 53, "magnetic_order": "none"}, "notes_on_the_results": {"notes": ["The remaining notes are on the crystal's structure and ground state.", "Another structure of this formula, one built by analogy with a form of SrNiSn₂, in space group Cmcm, lies 22 meV per atom below the crystal."]}, "run_times": {"this_property": ["Our DFT code, r²SCAN single point with Bader charges (4 atoms, 2,048 k-points): 43 s on 4 vCPUs (Intel Xeon)."]}}